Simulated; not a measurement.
{"conductor": "NiAl (CsCl type)", "grain_boundary": "asymmetric 45.0° boundary (4 -4 1)/(-1 -14 10) (Σ99)", "series": ["Asymmetric high-angle grain boundaries in NiAl (CsCl type)", "The asymmetric 45.0° boundary (4 -4 1)/(-1 -14 10) (Σ99) in cubic conductors"], "method_of_the_energies": "Plane-wave PAW DFT in our DFT code, at 0 K, without vibrations or spin–orbit coupling. The periodic cell has 384 atoms, and two boundaries about 16 Å apart, which an inversion makes alike. r²SCAN relaxed its atoms (to 0.015 eV/Å, on a coarser mesh, and without the program's test for saddles) and its third vector. The energies are single points on a mesh of 14 k-points in the whole zone, in a single layer along the normal, with a Gaussian smearing of 0.15 eV extrapolated to none, and with the search for lower electronic states on. Those in PBEsol and RPBE are on r²SCAN's structures, scaled evenly to each method's own bulk volume. The plane waves fade out smoothly around 480 eV in r²SCAN, 450 eV in PBEsol and 450 eV in RPBE. The boundary's energy is the excess over the perfect crystal, on the same k-points in the plane, so that much of their error cancels.", "method_of_the_resistance": "Landauer transmission at zero bias between two semi-infinite perfect crystals, from plane-wave PAW DFT in our DFT code, in r²SCAN, PBEsol and LAK (the meta-GGA of Lebeda, Aschebrock and Kümmel), all on one structure. The junction's potential comes from a slab of 555 atoms, with about 15 Å or more of each crystal, k-points that span 38 Å or more, a Gaussian smearing of 0.1 eV and no search for lower electronic states. Each crystal's potential comes from a bulk run of its own. The plane waves fade out smoothly around 480 eV in r²SCAN, 360 eV in PBEsol and 570 eV in LAK. The conductance per area, G, is averaged over the electrons' energies at 300 K, with the atoms at rest, and is summed over 34 inequivalent k-points in r²SCAN, on a fixed mesh of 8×8. With G₁ and G₂ the perfect crystals' ballistic conductances, the specific resistance is 1/G − (1/G₁ + 1/G₂)/2, a formula that takes the arriving electrons' directions to be randomised. 1 fΩ m² is 10⁻¹⁵ Ω m². The junction is one boundary of the periodic cell, cut midway to the next on each side, and not relaxed again. The program's second, refined self-consistent run was left out.", "structure_found_by": "Learned potentials only proposed the structures. 4 independent searches, and one more from their best, made 9,777 trials on the learned NEP89 and PET-MAD-XS, many with annealing, that varied the grains' slide and the boundary's number of atoms, and exchanged unlike atoms, at the crystal's own composition. The learned PET-MAD ranked the best, and another learned potential annealed the lowest again. r²SCAN relaxed 18 candidates, and this is the lowest that ended soundly, as the relaxation's mesh ranked them. No larger repeat was tried, and the search kept the boundary to a layer about 10 Å thick.", "tests": "These tests began from our usual meshes, which have a single layer of k-points along the normal. We tested one randomly drawn high-angle boundary in each of nine conductors, in r²SCAN. Grains about 1.7 times as thick changed the energy by at most 3%. Outside MoSi2, they changed the resistance by 4% in Cu and by under 2% in the rest. In six, 18 Å of each crystal in place of 11, and a finer sum over k-points, each changed the resistance by under 1%. MoSi2's changed by 7% with a longer slab and by 2% with a finer sum. Searches twice as long, from other seeds, changed the energy by at most 1.9% for eight boundaries in elemental metals and eight in compounds, but two of their resistances by 5 and 9%. For one boundary each in CoAl, RhAl, IrAl, NiSi and NiSi2, 22 Å of each crystal in place of 15 changed the resistance by at most 0.4%, though a crystal's potential had strayed by up to 0.5 eV. On 15 ordered grain boundaries in 11 conductors, 25 Å of each crystal in the slab changed the resistance by at most 0.5%. As a second code, SIESTA with TBtrans repeated 21 of our smaller general boundaries and faults in PBEsol, on the same structures and by the same formula. Of those, 9 had guests, and all were drawn at random. Our DFT code's whole resistance differed from SIESTA's by a median 0.9%, and by at most 19%.", "lab_check": "We found no usable measurement of the resistance of a boundary or fault in such a compound. On elemental metals' clean boundaries this method missed its lab check, as in earlier studies, since real polycrystals resisted up to several times as much. These energies haven't been compared with measurements.", "geometry": {"chosen": "At random, from the boundaries with unlike planes on the two sides that fit a small periodic cell, are turned by over 15° and lie over 10° from a symmetric one, leaving out those near Σ3 to Σ11. It stands for a general boundary, but isn't a draw from a real film's.", "lower grain": {"plane": "(4 -4 1)", "along_x": "[0 -1 -4]"}, "upper grain": {"plane": "(-1 -14 10)", "along_x": "[-2 -2 -3]"}, "disorientation_deg": 45.0, "that_smallest_equivalent_rotation's_axis_from_the_boundary's_normal_deg": 90, "sigma": 99, "largest_strain_of_either_grain_in_the_plane_percent": 0.0, "r²SCAN_lattice_constants_A": [2.864, 2.864, 2.864]}, "doubts": ["Some of these results are doubtful; see the notes after them."], "energy_J_m2": {"r²SCAN": 1.38, "PBEsol": 1.29, "RPBE": 1.14}, "resistance": {"r²SCAN": {"specific_resistance_fOhm_m2": 0.76, "conductance_per_fOhm_m2": 0.5795, "perfect_crystal's_ballistic_conductance_per_fOhm_m2": {"lower grain": 1.04, "upper grain": 1.03}, "percent_of_channels_reflected": {"lower grain": 44.3, "upper grain": 43.8}, "percent_that_must_reflect_for_want_of_a_channel_at_the_same_wavevector_of_this_cell": {"lower grain": 5.0, "upper grain": 4.0}, "change_in_the_resistance_on_every_other_k_point_percent": 0.5}, "PBEsol": {"specific_resistance_fOhm_m2": 0.723, "conductance_per_fOhm_m2": 0.5936, "perfect_crystal's_ballistic_conductance_per_fOhm_m2": {"lower grain": 1.04, "upper grain": 1.03}, "percent_of_channels_reflected": {"lower grain": 43.2, "upper grain": 42.6}, "percent_that_must_reflect_for_want_of_a_channel_at_the_same_wavevector_of_this_cell": {"lower grain": 4.0, "upper grain": 3.0}, "change_in_the_resistance_on_every_other_k_point_percent": 0.5}, "LAK": {"specific_resistance_fOhm_m2": 0.815, "conductance_per_fOhm_m2": 0.5612, "perfect_crystal's_ballistic_conductance_per_fOhm_m2": {"lower grain": 1.04, "upper grain": 1.03}, "percent_of_channels_reflected": {"lower grain": 46.1, "upper grain": 45.4}, "percent_that_must_reflect_for_want_of_a_channel_at_the_same_wavevector_of_this_cell": {"lower grain": 5.0, "upper grain": 3.0}, "change_in_the_resistance_on_every_other_k_point_percent": 0.7}}, "its_range_across_methods_as_percent_of_their_mean": 12.1, "resistivity_that_one_such_boundary_across_a_line_every_10_nm_would_add_uOhm_cm": {"r²SCAN": 7.6, "PBEsol": 7.23, "LAK": 8.15}, "resistance_over_that_of_a_wall_that_scatters_every_electron_at_random": {"r²SCAN": 0.79, "PBEsol": 0.75, "LAK": 0.84}, "copper_by_the_same_methods": {"of": "the same boundary", "specific_resistance_fOhm_m2": {"r²SCAN": 0.194, "PBEsol": 0.194, "LAK": 0.2}, "this_one's_over_that": {"r²SCAN": 3.9, "PBEsol": 3.7, "LAK": 4.1}}, "another_form_of_this_boundary": {"about": "In r²SCAN, the highest form on which one of the searches ended, as the relaxation's mesh ranked them.", "energy_J_m2": 1.42, "specific_resistance_fOhm_m2": 0.716}, "the_boundary": {"about": "In r²SCAN, against the perfect crystal with as many atoms. An atom is disturbed if its dozen or so nearest neighbours lie, as a root mean square, over 0.25 Å from their places on either side, where one of the wrong element counts as missing.", "repeat's_area_A2": 141.3, "excess_volume_A3_per_A2": 0.37, "disturbed_atoms_per_nm2": 46.0, "thickness_of_their_layer_A": 6.9, "change_in_pairs_within_2.67_A_per_nm2": {"Al–Al": 4.2, "Al–Ni": -29.0, "Ni–Ni": 16.3}, "shortest_distances_A": {"Al–Al": {"here": 2.54, "in_the_bulk": 2.86}, "Al–Ni": {"here": 2.26, "in_the_bulk": 2.48}, "Ni–Ni": {"here": 2.28, "in_the_bulk": 2.86}}, "roomiest_hole's_distance_to_its_atoms_A": {"here": 2.14, "in_the_bulk": 1.6}}, "structure": {"repeat_in_the_plane_A": [[11.8076, 0.0, 0.0], [-2.0837, 11.9699, 0.0]], "lower_crystal": {"fills_the_heights_below_A": -0.125, "vectors_A": [[-0.6946, 3.99, 0.0], [-11.8076, 0.0, 0.0], [-2.7783, -0.4836, 0.4985]], "atoms_A": [["Ni", -1.042, 5.985, 0.0], ["Al", -2.778, 7.738, 0.249]]}, "atoms_between_A": [["Ni", -0.34, 2.006, -0.033], ["Ni", -1.042, 5.985, 0.0], ["Ni", -1.743, 9.964, 0.033], ["Al", 9.73, 3.751, 0.239], ["Al", 8.347, 11.733, 0.25], ["Al", 9.013, 7.735, 0.26], ["Ni", 8.694, 1.522, 0.467], ["Ni", 7.979, 5.494, 0.499], ["Ni", 7.302, 9.507, 0.519], ["Al", 6.936, 3.257, 0.744], ["Al", 5.567, 11.25, 0.747], ["Al", 6.25, 7.255, 0.752], ["Ni", 5.885, 1.021, 0.976], ["Ni", 4.519, 9.019, 0.998], ["Ni", 5.199, 5.002, 1.004], ["Al", 3.484, 6.772, 1.246], ["Al", 4.142, 2.773, 1.254], ["Al", 2.765, 10.76, 1.259], ["Ni", 1.739, 8.529, 1.485], ["Ni", 3.099, 0.529, 1.499], ["Ni", 2.431, 4.544, 1.51], ["Al", 0.704, 6.291, 1.731], ["Al", 1.391, 2.3, 1.748], ["Al", 0.003, 10.27, 1.778], ["Ni", -0.337, 4.068, 1.97], ["Ni", -1.042, 8.034, 1.979], ["Ni", 0.37, 0.056, 1.997], ["Al", 10.454, 1.813, 2.213], ["Al", 9.721, 5.802, 2.235], ["Al", 9.04, 9.787, 2.285], ["Ni", 8.705, 3.555, 2.458], ["Ni", 7.316, 11.543, 2.479], ["Ni", 7.983, 7.553, 2.512], ["Al", 7.637, 1.323, 2.699], ["Al", 6.945, 5.308, 2.73], ["Al", 6.246, 9.3, 2.761], ["Ni", 4.483, 11.069, 2.974], ["Ni", 5.882, 3.066, 2.981], ["Ni", 5.211, 7.053, 3.006], ["Al", 4.832, 0.842, 3.229], ["Al", 3.485, 8.82, 3.237], ["Al", 4.147, 4.819, 3.269], ["Ni", 2.425, 6.591, 3.484], ["Ni", 3.089, 2.589, 3.545], ["Ni", 1.739, 10.584, 3.556], ["Al", 0.711, 8.341, 3.733], ["Al", 1.385, 4.343, 3.755], ["Al", 2.079, 0.35, 3.797], ["Ni", -0.333, 6.114, 3.947], ["Ni", 0.388, 2.098, 4.014], ["Ni", -0.977, 10.085, 4.046], ["Al", 10.446, 3.859, 4.202], ["Al", 9.739, 7.864, 4.219], ["Al", 9.073, 11.825, 4.228], ["Ni", 9.401, 1.595, 4.392], ["Ni", 8.695, 5.612, 4.481], ["Ni", 7.965, 9.573, 4.556], ["Al", 7.649, 3.375, 4.662], ["Al", 6.21, 11.328, 4.669], ["Al", 6.93, 7.358, 4.765], ["Ni", 6.576, 1.132, 4.921], ["Ni", 5.931, 5.136, 4.971], ["Ni", 5.196, 9.09, 5.048], ["Al", 4.851, 2.888, 5.203], ["Al", 4.156, 6.838, 5.23], ["Al", 3.486, 10.852, 5.267], ["Ni", 2.456, 8.592, 5.451], ["Ni", 3.816, 0.681, 5.487], ["Ni", 3.037, 4.583, 5.592], ["Al", 1.364, 6.374, 5.745], ["Al", 0.773, 10.431, 5.891], ["Al", 2.069, 2.374, 5.911], ["Ni", -0.302, 8.182, 5.964], ["Ni", 0.364, 4.153, 6.018], ["Ni", 1.064, 0.16, 6.137], ["Al", 10.461, 5.95, 6.149], ["Al", 11.103, 1.916, 6.174], ["Al", 9.725, 9.922, 6.217], ["Ni", 7.896, 11.643, 6.312], ["Ni", 9.355, 3.706, 6.384], ["Ni", 8.721, 7.679, 6.411], ["Al", 8.309, 1.471, 6.588], ["Al", 7.633, 5.478, 6.74], ["Al", 6.965, 9.315, 6.856], ["Ni", 6.632, 3.233, 6.872], ["Ni", 5.361, 11.2, 6.948], ["Ni", 5.824, 7.064, 7.008], ["Al", 4.859, 4.849, 7.12], ["Al", 5.641, 0.867, 7.125], ["Al", 4.199, 8.999, 7.251], ["Ni", 3.1, 6.58, 7.399], ["Ni", 4.01, 2.636, 7.46], ["Al", 1.401, 8.395, 7.702], ["Al", 2.025, 4.356, 8.003], ["Ni", 0.297, 6.293, 8.026], ["Ni", -0.301, 10.446, 8.109], ["Al", 9.34, 11.752, 8.113], ["Al", 11.017, 4.11, 8.132], ["Al", -1.361, 8.238, 8.145], ["Ni", 0.742, 2.122, 8.152], ["Al", 2.746, 0.742, 8.207], ["Ni", 9.931, 1.804, 8.214], ["Ni", 9.392, 6.022, 8.243], ["Al", 8.41, 3.577, 8.639], ["Al", 2.144, 10.552, 8.934], ["Ni", 5.909, 8.294, 9.131], ["Al", 5.781, 3.185, 9.18], ["Ni", 4.53, 10.572, 9.207], ["Ni", 3.276, 8.281, 9.222], ["Ni", 6.953, 5.467, 9.23], ["Al", 4.608, 6.217, 9.255], ["Al", 7.707, 0.807, 9.286], ["Ni", 5.059, 0.847, 9.306], ["Al", 7.011, 10.347, 9.408], ["Al", 8.212, 7.65, 9.546], ["Ni", 9.435, 9.943, 9.912], ["Ni", 10.157, 0.355, 10.085], ["Ni", 0.477, 4.788, 10.146], ["Ni", 9.748, 4.846, 10.164], ["Ni", -1.133, 7.198, 10.216], ["Al", 11.044, 2.622, 10.228], ["Al", 0.784, 0.219, 10.324], ["Al", 1.394, 7.069, 10.327], ["Al", -0.016, 9.532, 10.378], ["Ni", 1.76, 2.451, 10.464], ["Ni", 1.026, 11.844, 10.719], ["Al", 2.795, 4.656, 10.774], ["Al", 4.084, 2.162, 10.978], ["Ni", 2.34, 9.345, 11.098], ["Ni", 5.193, 4.507, 11.144], ["Al", 4.796, 9.101, 11.175], ["Al", 3.465, 11.545, 11.203], ["Ni", 6.516, 1.882, 11.274], ["Ni", 3.698, 6.899, 11.28], ["Al", 6.221, 6.704, 11.334], ["Al", 7.662, 4.123, 11.37], ["Ni", 5.923, 11.353, 11.42], ["Ni", 7.286, 8.883, 11.484], ["Al", 8.954, 1.614, 11.729], ["Ni", 8.625, 6.373, 11.769], ["Al", 8.36, 11.011, 11.954], ["Al", 9.697, 8.554, 11.997], ["Al", -0.738, 5.943, 12.175], ["Ni", 10.056, 3.716, 12.216], ["Ni", 11.396, 1.317, 12.254], ["Ni", -1.028, 10.794, 12.308], ["Al", 0.679, 3.56, 12.389], ["Ni", 0.287, 8.194, 12.414], ["Al", 2.052, 1.086, 12.595], ["Ni", 1.677, 5.814, 12.638], ["Ni", 3.077, 3.321, 12.829], ["Al", 1.34, 10.543, 12.835], ["Ni", 4.492, 0.835, 13.046], ["Al", 2.688, 8.052, 13.066], ["Al", 4.131, 5.534, 13.15], ["Al", 5.519, 3.089, 13.205], ["Ni", 3.804, 10.257, 13.227], ["Ni", 5.149, 7.79, 13.343], ["Ni", 6.594, 5.308, 13.37], ["Al", 6.915, 0.555, 13.382], ["Al", 6.232, 9.995, 13.502], ["Ni", 7.912, 2.805, 13.564], ["Al", 7.608, 7.532, 13.662], ["Ni", 9.335, 0.251, 13.803], ["Al", 8.981, 5.032, 13.894], ["Ni", 8.676, 9.719, 13.967], ["Ni", 10.042, 7.256, 14.11], ["Al", 10.363, 2.484, 14.164], ["Al", 11.783, -0.013, 14.259], ["Ni", -0.384, 4.74, 14.308], ["Al", -0.714, 9.472, 14.38], ["Ni", 0.978, 2.223, 14.492], ["Al", 0.645, 6.979, 14.57], ["Ni", 0.312, 11.727, 14.688], ["Al", 2.036, 4.472, 14.746], ["Al", 3.422, 1.999, 14.933], ["Ni", 1.682, 9.234, 14.941], ["Ni", 3.085, 6.702, 15.073], ["Al", 2.743, 11.473, 15.112], ["Ni", 4.462, 4.221, 15.177], ["Ni", 5.864, 1.767, 15.285], ["Al", 4.126, 8.954, 15.294], ["Al", 5.53, 6.453, 15.391], ["Ni", 5.185, 11.182, 15.423], ["Al", 6.911, 3.996, 15.514], ["Ni", 6.566, 8.674, 15.591], ["Al", 8.289, 1.485, 15.682], ["Ni", 7.959, 6.222, 15.776], ["Al", 7.613, 10.907, 15.861], ["Ni", 9.337, 3.731, 16.026], ["Al", 9.004, 8.434, 16.045], ["Ni", 10.724, 1.178, 16.177], ["Al", 10.388, 5.949, 16.219], ["Ni", -1.771, 10.676, 16.32]], "upper_crystal": {"fills_the_heights_above_A": 16.362, "vectors_A": [[-11.8076, 0.0, 0.0], [2.0837, -11.9699, 0.0], [1.3891, -2.4988, 0.1662]], "atoms_A": [["Ni", 0.312, -1.294, 16.32], ["Al", -2.119, -1.032, 15.905]]}}, "notes_on_the_results": {"doubts": ["In r²SCAN another form, within 0.04 J/m² of this one, resists 6% less."]}, "run_times": ["r²SCAN relaxation of the bulk, in our DFT code (2 atoms): 6 s on 16 vCPUs (AMD EPYC).", "search for the boundary's low forms, on the learned potentials NEP89, PET-MAD-XS and PET-MAD, 5 runs: 9,181 to 9,251 s each on 32 vCPUs (AMD EPYC).", "anneals by molecular dynamics, and relaxations with a learned potential, and not DFT, 3 runs (362 to 384 atoms): 754 to 846 s each on one shared H100.", "r²SCAN relaxation of a form of the boundary, in our DFT code, 15 runs (358 to 384 atoms): 259 to 579 s each on 16 vCPUs (AMD EPYC, AMD EPYC 9755, AMD EPYC 9R45, Intel Xeon 6975P-C).", "r²SCAN single points of the grains' perfect crystals, in our DFT code, 2 runs (2 atoms): 16 to 44 s each on 16 vCPUs (AMD EPYC, Intel Xeon Platinum 8259CL).", "r²SCAN relaxation of a form of the boundary, in our DFT code, 3 runs (394 atoms): 165 to 431 s each on 32 vCPUs (AMD EPYC, Intel Xeon).", "r²SCAN single point of the bicrystal, in our DFT code, 2 runs (358 to 384 atoms): 3,095 to 4,984 s each on 32 vCPUs (AMD EPYC 9755).", "PBEsol relaxation of the bulk, in our DFT code (2 atoms): 6 s on 16 vCPUs (AMD EPYC).", "PBEsol single point of the bicrystal, in our DFT code (384 atoms): 4,850 s on 32 vCPUs (Intel Xeon).", "PBEsol single points of the grains' perfect crystals, in our DFT code (2 atoms): 31 s on 16 vCPUs (Intel Xeon 6975P-C).", "RPBE relaxation of the bulk, in our DFT code (2 atoms): 6 s on 16 vCPUs (AMD EPYC).", "RPBE single point of the bicrystal, in our DFT code (384 atoms): 2,833 s on 32 vCPUs (Intel Xeon).", "RPBE single points of the grains' perfect crystals, in our DFT code (2 atoms): 18 s on 16 vCPUs (AMD EPYC 9R45).", "r²SCAN transmission in our DFT code, 2 runs (542 to 555 atoms): 567 to 576 s each on one H100.", "PBEsol transmission in our DFT code (555 atoms): 274 s on one H100.", "LAK transmission in our DFT code (555 atoms): 843 s on one H100."]}